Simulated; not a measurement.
{"formula": "Na2MnPuS4", "space_group": "P2/m", "property": "altermagnetism and spin splitting", "method": {"name": "r²SCAN", "program": "dft", "known_error": "Its classing of a given order agreed with a second analysis for all 137 antiferromagnets in our tests, so it is as sure as the calculated order and structure."}, "notes": ["These values belong to the calculated collinear order, which may well not be the real one, and another order would have others.", "The values leave out spin–orbit coupling.", "The remaining notes are on the crystal's structure and ground state.", "A partly filled 5f shell has several states in r²SCAN, and a calculation can end in one that is up to 0.1 eV per atom above the lowest, with another gap and another ranking of the magnetic orders.", "The moments on plutonium are the spins alone, without the orbital moment, which opposes the spin and is usually as large or larger. The real moments on plutonium, and their order, may be quite different, or they may vanish. With five 5f electrons plutonium's real moment is about 1 μB at most, and with six it is zero, so a larger spin here doesn't mean a larger real moment.", "r²SCAN puts the filled 5f levels of plutonium too high and the empty ones too low, so the real gap may be much wider than r²SCAN's.", "r²SCAN can choose the wrong magnetic order, or give one to a crystal that really has none."], "caution": "The crystal's structure or ground state is in some doubt; see the notes after the results.", "values": {"is_altermagnet": false, "largest_spin_moment_within_a_sphere_μB": 4.35}, "structure": {"cell": {"a": 6.56, "b": 3.933, "c": 6.963, "beta": 108.51}, "sites": [["Na", "1a", 0, 0, 0], ["Na", "1e", 0.5, 0.5, 0], ["Mn", "1f", 0, 0.5, 0.5], ["Pu", "1g", 0.5, 0, 0.5], ["S", "2m", 0.2348, 0, 0.7186], ["S", "2n", 0.2515, 0.5, 0.2742]], "relaxed_in": "r²SCAN", "starting_structure": "a calculated one from the Alexandria database"}, "ground_state": {"method": "r²SCAN", "program": "dft", "energy_above_hull_meV_per_atom": 28, "magnetic_order": "antiferromagnetic"}, "notes_on_the_results": {"notes": ["In the calculated order, spins are opposed in half of the Mn–Pu pairs at 3.82 Å and in all of the Mn–Mn pairs at 3.93 Å. The real crystal's pattern can be another.", "It isn't an altermagnet, since a translation takes one spin's atoms to the other's, which makes the two spins' bands the same at every k-point. None of the orders that were searched is one.", "The remaining notes are on the crystal's structure and ground state.", "In its magnetic order, a distortion shifts atoms by up to 0.03 Å, which is averaged out in the structure that is given."]}}